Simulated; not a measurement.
{"formula": "Li3Ba2NbN4", "space_group": "C2/c", "property": "Seebeck coefficient against doping and temperature", "of": {"carriers": "holes"}, "method": {"name": "Boltzmann equation at a constant relaxation time, on HSE06's bands with spin–orbit coupling, as our own script fitted them to its levels and r²SCAN's", "program": "The DFT code and BoltzTraP2 26.3.1", "known_error": "In our only tests with gaps over 1 eV in r²SCAN, on three oxides and TiCoSb, whose gaps reach 2.2 eV, it fell short of all 14 measured coefficients, typically by a third. Our checks add no k-points between the lines that a note describes, so a value can occasionally be off by several times what they show, above all where many bands cross near an edge, as in a supercell."}, "notes": ["Each mass is that of one parabolic band with as many holes and the same conductivity or Seebeck coefficient.", "The values without an axis are for grains of all orientations side by side. In so low a symmetry the axes are the conductivity's principal ones, which are found anew at each doping and temperature.", "While one sign of carrier conducts, the coefficient depends on how the relaxation time changes with energy, and not on its length. The second set of values has scattering in proportion to the density of states, which in doped crystals missed measurements by more, nearly always falling short, and sometimes had the wrong sign.", "The highest power factor is sought among the dopings of 10¹⁷ to 10²¹ per cm³ that give the coefficient the carriers' own sign, and leave the Fermi level within 0.5 eV of the gap.", "Doping only moves the Fermi level in the static crystal's bands, which is crude at 10²¹ per cm³. Phonon drag and polarons are left out, and whether the crystal can be so doped or so heated isn't calculated.", "The remaining notes are on the crystal's structure and ground state.", "The gap in r²SCAN is typically 20 to 30% too narrow, by our tests."], "values": {"net_doping_per_cm3": [1e+18, 1e+19, 1e+20, 1e+21], "seebeck_coefficient_microvolt_per_K": {"300 K": [723, 525, 329, 145], "600 K": [794, 596, 397, 202], "900 K": [827, 629, 430, 232]}, "seebeck_coefficient_with_scattering_by_density_of_states_microvolt_per_K": {"300 K": [668, 470, 274, 99], "600 K": [759, 561, 364, null], "900 K": [809, 610, 412, null]}, "seebeck_coefficient_by_axis_microvolt_per_K": {"best conducting": {"300 K": [732, 534, 337, 152], "600 K": [794, 596, 397, 199], "900 K": [null, null, null, null]}, "second": {"300 K": [716, 518, 322, 140], "600 K": [796, 597, 399, 206], "900 K": [null, null, null, null]}, "third": {"300 K": [null, null, null, null], "600 K": [null, null, null, null], "900 K": [null, null, null, null]}}, "conductivity_over_relaxation_time_1e18_per_ohm_m_s": {"300 K": [0.011, 0.11, 1.1, 9.8], "600 K": [null, null, null, null], "900 K": [null, null, null, null]}, "conductivity_over_relaxation_time_by_axis_1e18_per_ohm_m_s": {"best conducting": {"300 K": [0.021, 0.21, 2.1, 20], "600 K": [0.017, 0.17, 1.6, 15], "900 K": [null, null, null, null]}, "second": {"300 K": [0.007, 0.07, 0.69, 6.1], "600 K": [0.0051, 0.051, 0.51, 4.7], "900 K": [null, null, null, null]}, "third": {"300 K": [null, null, null, null], "600 K": [null, null, null, null], "900 K": [null, null, null, null]}}, "fermi_level_below_the_valence_band_top_eV": {"300 K": [-0.16, -0.1, -0.03, 0.04], "600 K": [-0.37, -0.25, -0.13, 0.0], "900 K": [-0.6, -0.42, -0.24, -0.05]}, "conductivity_mass_in_electron_masses": {"300 K": [2.6, 2.6, 2.6, 2.9], "600 K": [null, null, null, null], "900 K": [null, null, null, null]}, "seebeck_mass_in_electron_masses": {"300 K": [5.9, 5.9, 5.9, 5.8], "600 K": [5.1, 5.1, 5.1, 4.9], "900 K": [4.4, 4.4, 4.4, 4.2]}, "highest_power_factor_over_relaxation_time_1e10_W_per_m_K2_s": {"300 K": 21, "600 K": null, "900 K": null}, "doping_at_that_power_factor_per_cm3": {"300 K": 8e+20, "600 K": null, "900 K": null}, "seebeck_coefficient_at_that_power_factor_microvolt_per_K": {"300 K": 162, "600 K": null, "900 K": null}, "gap_of_these_bands_eV": 3.41}, "structure": {"cell": {"a": 11.245, "b": 5.653, "c": 11.049, "beta": 118.75}, "sites": [["Li", "4e", 0, 0.1145, 0.25], ["Li", "8f", 0.1777, 0.2077, 0.544], ["Ba", "8f", 0.1518, 0.2821, 0.1113], ["Nb", "4e", 0, 0.6357, 0.25], ["N", "8f", 0.0777, 0.1611, 0.6624], ["N", "8f", 0.1376, 0.4282, 0.3873]], "relaxed_in": "r²SCAN", "starting_structure": "a calculated one from the Materials Project"}, "ground_state": {"method": "r²SCAN", "program": "dft", "energy_above_hull_meV_per_atom": 4, "magnetic_order": "none"}, "notes_on_the_results": {"notes": ["The bands are r²SCAN's, corrected by a fit to HSE06's own levels at 36 k-points. Near the edges the fit misses a point that is left out of it by about 5 meV, on average.", "The bands have a gap of 3.41 eV.", "Within 0.3 eV of their top, the valence bands have maxima at a point near k = (0.47, 0.39, −0.46) (4 valleys), at the zone-boundary point k = (0.5, 0.5, −0.5) (2 valleys, 0.04 eV lower), at a point near k = (0.28, 0, −0.13) (2 valleys, 0.20 eV lower) and at the zone-boundary point k = (1, 0, 0) (one valley, 0.26 eV lower). Here k is in the reciprocal axes of the conventional cell. Valleys with a barrier of under 15 meV between them count as one. Where two bands cross, the interpolation can make the crossing look like a valley.", "The sums count the calculated bands' states within 1.2 eV of the band edges, with BoltzTraP2's limit on the Fermi function's argument (fd._FD_XMAX) set to 60. For the second set, our script finds the mean squared velocity at each energy in bins of 0.005 meV, on up to eight randomly shifted k-meshes.", "BoltzTraP2 interpolated the bands from 3,380 k-points that symmetry leaves distinct, and misses further points near the edges by about 1 meV. The crystal's lattice planes lie up to 9.7 Å apart, so each k-point near a band edge was put on a line of 16 across the zone, at right angles to those planes. As a check, the sums were repeated with lines of half as many, and with a Fourier series that is smoother from one line to the next, each time with other random shifts. That changes the given tables of Seebeck coefficients and conductivities by 5% or less, with a coefficient's size taken as at least 86 μV/K and at most 500. Any that it changes by over 5%, or doesn't give, is null, as is an axis's coefficient wherever its conductivity is. So is any mass or power factor that rests on one, or itself changes by over 10%, or whose best doping isn't settled."]}, "run_times": {"this_property": ["r²SCAN+SOC single point with band energies, 8 runs (20 atoms, 30 k-points): from 12 s (bands at 6 k-points) to 36 s (bands at 86 k-points) on 16 vCPUs, summing to 3.6 min.", "Gaussian-process model of a hybrid's correction to the bands, 3 runs: 2 to 3 s each on 4 vCPUs (AMD EPYC), summing to 8 s.", "HSE06+SOC single point with band energies, 2 runs (20 atoms, 15 k-points, light settings): 2.3 min (bands at 12 k-points) and 2.4 min (bands at 18 k-points) on 16 vCPUs (AMD EPYC).", "r²SCAN+SOC single point with band energies, 27 runs (20 atoms, 30 k-points): from 53 s to 4.7 min (both of those: bands at 111 k-points) on 16 vCPUs (Intel Xeon), summing to 60 min.", "BoltzTraP2, band interpolation and Boltzmann transport, 3 runs (20 atoms, 16 bands): from 36 s (1,700 irreducible k-points) to 2.0 min (3,380 irreducible k-points) on 4 vCPUs, summing to 4.5 min.", "BoltzTraP2, band interpolation and search for valleys (20 atoms, 16 bands, 391 irreducible k-points): 4 s on 4 vCPUs (Intel Xeon).", "Together these used 19 vCPU-hours."]}}